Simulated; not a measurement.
{"property": "XPS core-level shifts at a defect", "host": "bulk 2H-WSe₂", "formula": "WSe2", "space_group": "P6_3/mmc", "defect": "Cl on a site of Se next to O on a site of Se", "symbol": "Cl_Se–O_Se(+1)", "charge": 1, "series": ["Core-level shifts of Cl in bulk 2H-WSe₂", "Core-level shifts of O in bulk 2H-WSe₂", "Core-level shifts of the host's atoms around a guest on a site of Se next to O on a site of Se in bulk 2H-WSe₂"], "method": "Every value is calculated by DFT, and not measured, in the plane-wave PAW program VASP 6.6.1. The cell has 120 sites, on the measured lattice (Schutte et al., Journal of Solid State Chemistry, 1987, doi:10.1016/0022-4596(87)90057-0), with one mean-value k-point, a cutoff of 410 eV and the PAW files Cl_GW, O, Se_GW and W_sv. The start is the lowest state of this charge in an earlier search of many sites, shapes and spins, in r²SCAN and HSE06. Its relaxation is in the meta-GGA r²SCAN, as a closed shell. That state's bonds, charges and core levels are used to choose at most three atoms, within 5.5 Å of the defect. On that structure, r²SCAN, the screened hybrid HSE06 and the GGA PBEsol give each one's binding energy as the difference of two total energies (ΔSCF), without and with a whole core hole. Its electron leaves the cell, the valence electrons relax, and the atoms and the other core electrons are held. The hole has no spin, and there is no spin–orbit coupling. Such an energy holds a constant of the PAW file, so only its shift is given, from a reference in the same supercell. Our own code aligns each cell with the perfect one by its far atoms' core levels, and takes out the potential of a charged defect's images, as Kumagai and Oba's point charges (Phys. Rev. B 89, 195205) in the crystal's calculated static permittivity. Bader charges are from critic2, with the smooth valence density summed in the whole density's basins, so they can differ from all-electron ones. The warm-ups start from neutral atoms' density, which in a charged cell draws a harmless warning from VASP's mixer (BRMIX).", "definitions": "A positive shift is to a higher binding energy. It's that between two peaks of one sample, with one Fermi level, in the limit of few defects. A defect that moves the Fermi level also moves all the peaks together, which isn't counted. A charged defect's own potential is counted, with no screening by free carriers or by a nearby defect of the other sign. The initial-state part is from the Kohn–Sham core level in the ground state, and the screening part is the rest, which is negative where the electrons screen the hole better than at the reference. The final state is the one that an SCF with a closed shell reached, and there are no satellites, widths or intensities. Few atoms lie beside a dilute defect, so a shift doesn't show that its peak could be seen. A small v is a vacancy.", "lab_check": "This method missed its lab check, whose mark was a mean miss of 25%. On 36 shifts of a host's atom with one or two known bonds changed, r²SCAN's mean miss was 0.63 eV, or 56% of the measured shifts' mean size (59% in HSE06 and 52% in PBEsol). Of the 34 that were measured at 0.3 eV or more, it gave 33 the right sign and 1 almost no shift, but it gave the smaller shift of Si–H in silicon the wrong sign. All are lines of O, C, Si, Ge or As, so no metal's line was checked, and none was measured at a lone defect in a bulk crystal. They are of the same bond at a surface, at an interface or in a film, where its strain, screening and charge differ. Our shift was too large in 13 of the 14 where our defect was charged (mostly O–H), and too small in 15 of the 22 where it was neutral. On 6 shifts between two forms of a guest, mostly in heavily doped or implanted samples, r²SCAN's mean miss was 2.55 eV (89%), with every sign right. Most of that miss is from two shifts in SiO₂ between forms of opposite charge, which it made about 2.5 times too large.", "known_error": "In our tests in r²SCAN, a cell about twice as large moved 35 shifts at 16 charged defects by a mean 0.02 eV (1.5% of their mean size) and at most 0.08, and 12 shifts at 6 neutral ones by a mean 0.04 eV (6%) and at most 0.15, at a deep defect in silicon. A cutoff of 600 eV with harder PAW files for the light elements moved 20 shifts by a mean 0.01 eV (0.7%). Like atoms' core levels in the perfect cells differ by up to 0.04 eV, and mostly by under 0.01, so a shift of under 0.1 eV means little. Searching 61 defects again, with three times the random moves, found a lower state at 7 of their 183 stable charges (4%).", "lines": [{"line": "Cl 2p", "atom": "Cl1", "which": "the defect's own Cl", "neighbours_in_r²SCAN": "3 W at 2.49 Å and 1 O at 2.72 Å", "Bader_charge_in_r²SCAN_e": -0.54, "against": "the line of Cl_Se(+1) in the same crystal", "shift_eV": {"r²SCAN": -0.16, "HSE06": -0.16, "PBEsol": -0.16}, "agreement_between_methods": "The three methods agree on the sign. They span 0.00 eV, or 0% of their mean size.", "parts_in_r²SCAN_eV": {"initial_state": -0.16, "screening": 0.0}, "alignment_and_images_included_in_r²SCAN_eV": -0.05, "reference_sites_in_r²SCAN": [{"neighbours": "3 W at 2.47 Å", "Bader_charge_e": -0.56}]}, {"line": "O 1s", "atom": "O2", "which": "the defect's own O", "neighbours_in_r²SCAN": "3 W at 2.06 to 2.07 Å", "Bader_charge_in_r²SCAN_e": -1.12, "against": "the line of O_Se(0) in the same crystal", "shift_eV": {"r²SCAN": 0.6, "HSE06": 0.61, "PBEsol": 0.57}, "agreement_between_methods": "The three methods agree on the sign. They span 0.04 eV, or 7% of their mean size.", "parts_in_r²SCAN_eV": {"initial_state": 0.56, "screening": 0.04}, "alignment_and_images_included_in_r²SCAN_eV": 0.25, "reference_sites_in_r²SCAN": [{"neighbours": "3 W at 2.07 to 2.08 Å", "Bader_charge_e": -1.11}]}, {"line": "W 4f", "atom": "W4", "which": "the W whose bonds the defect changes most, or one of several such, which is on or near a site of its own, 2.1 Å from the nearest part of the defect", "neighbours_in_r²SCAN": "1 O at 2.06 Å, 1 Cl at 2.49 Å and 4 Se at 2.52 Å", "Bader_charge_in_r²SCAN_e": 1.32, "against": "the line of W in the perfect crystal", "shift_eV": {"r²SCAN": 0.93, "HSE06": 0.97, "PBEsol": 0.9}, "agreement_between_methods": "The three methods agree on the sign. They span 0.07 eV, or 7% of their mean size.", "parts_in_r²SCAN_eV": {"initial_state": 0.96, "screening": -0.03}, "alignment_and_images_included_in_r²SCAN_eV": 0.19, "reference_sites_in_r²SCAN": [{"neighbours": "6 Se at 2.52 to 2.53 Å", "Bader_charge_e": 1.1}]}], "structure_in_r²SCAN": {"shape": "One Cl lies on a 3-fold site of Se, with 3 W at 2.49 Å and 1 O at 2.72 Å. One O lies 0.71 Å from a 3-fold site of Se, with 3 W at 2.06 to 2.07 Å. Those two atoms are 2.72 Å apart.", "largest_force_eV_per_Å": 0.03, "triplet_above_the_closed_shell_at_this_structure_and_k_point_eV": 1.27, "nearest_and_most_shifted_atoms": {"columns": "atom, x, y and z (Å from the defect's middle), Bader charge (e), and initial-state shift (eV; Cl 2p, O 1s, Se 3d and W 4f) from its own site in the perfect crystal, or for one of the defect's own atoms from its reference", "rows": ["Cl1 0.000 0.001 1.362 -0.54 -0.16", "O2 0.000 -0.001 -1.362 -1.12 +0.56", "W3 -1.561 -0.902 -0.357 +1.31 +0.96", "W4 -0.001 1.804 -0.359 +1.32 +0.96", "W5 1.562 -0.902 -0.356 +1.32 +0.96", "Se6 1.618 2.838 1.273 -0.53 +0.45", "Se7 3.269 -0.016 1.273 -0.53 +0.45", "Se8 -3.268 -0.015 1.273 -0.53 +0.44", "Se9 -1.648 -2.823 1.275 -0.53 +0.44", "Se10 3.196 -0.018 -2.060 -0.52 +0.44", "Se11 -1.620 2.842 1.272 -0.53 +0.45", "Se12 1.582 2.777 -2.061 -0.52 +0.44", "Se13 -1.614 -2.762 -2.057 -0.52 +0.44", "Se14 -3.198 -0.018 -2.058 -0.52 +0.44", "Se15 1.652 -2.824 1.273 -0.53 +0.45", "Se16 1.618 -2.765 -2.058 -0.52 +0.44"]}, "references": {"Cl_Se(+1)": "One Cl lies on a 3-fold site of Se, with 3 W at 2.47 Å.", "O_Se(0)": "One O lies 0.66 Å from a 3-fold site of Se, with 3 W at 2.07 to 2.08 Å."}, "primitive_cell_Å": ["3.2820 0.0000 0.0000", "-1.6410 2.8423 0.0000", "0.0000 0.0000 12.9600"], "supercell_matrix": [[0, -4, 0], [1, 0, 1], [-5, -3, 0]], "nearest_image_Å": 13.1}, "run_times": ["r²SCAN relaxation in VASP, with core levels and a triplet's single point, 3 runs (120 atoms): 556 to 1,758 s each on 16 vCPUs (AMD EPYC).", "r²SCAN relaxation of the perfect cell in VASP, with core levels (120 atoms): 370 s on 16 vCPUs (AMD EPYC).", "r²SCAN single point in VASP, and its Bader charges in critic2, 4 runs (120 atoms): 210 to 467 s each on 16 vCPUs (AMD EPYC, Intel Xeon).", "r²SCAN single points without a core hole and with each, in VASP, from a semilocal warm-up, 5 runs (120 atoms): 306 to 1,578 s each on 16 vCPUs (AMD EPYC, Intel Xeon).", "HSE06 single point without a core hole, in VASP, from a semilocal warm-up, 4 runs (120 atoms): 1,055 to 1,777 s each on 16 vCPUs (AMD EPYC, Intel Xeon).", "HSE06 single point with a core hole, in VASP, from a semilocal warm-up, 7 runs (120 atoms): 1,050 to 1,933 s each on 16 vCPUs (AMD EPYC, Intel Xeon).", "PBEsol single points without a core hole and with each, in VASP, from a semilocal warm-up, 5 runs (120 atoms): 175 to 449 s each on 16 vCPUs (AMD EPYC, Intel Xeon).", "PBEsol single point without a core hole, in VASP, from a semilocal warm-up (120 atoms): 175 s on 16 vCPUs (AMD EPYC)."]}